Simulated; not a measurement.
{"formula": "Mg8Ni2Rh", "space_group": "C2/m", "property": "electric field gradients and quadrupole couplings", "method": {"name": "r²SCAN", "program": "our DFT code", "known_error": "In our tests on 74 crystals, 83 quadrupole couplings of various elements lay typically 10% from the measured ones, and within 25% four times in five, though small ones can be far off."}, "notes": ["The gradients are for atoms at rest. Vzz is the tensor's principal value of largest size. A coupling is the size of eQVzz/h, for the isotope's tabulated quadrupole moment Q (Stone, IAEA, INDC(NDS)-0833, 2021). A site's number counts its element's sites in the structure's order.", "The gradient at Ni is less sure than the known error says. In our repeats of gradients over 0.3 × 10²¹ V/m² that passed our other checks, our DFT code's and VASP's sizes differed by over a quarter at 17 of 48 sites of Ni and 12 of 44 of Ir, against 4% of all others."], "caution": "Some of these results are doubtful; see the notes after them.", "values": {"sites": {"Mg1": {"Vzz_1e21_V_per_m2": 1.26, "asymmetry": 0.31, "Vzz_axis": "towards a neighbouring Ni", "isotope": "25Mg", "quadrupole_coupling_size_MHz": 6.07, "highest_NQR_line_MHz": 1.79}, "Mg2": {"Vzz_1e21_V_per_m2": -0.8, "asymmetry": 0.54, "Vzz_axis": "at 67° to its shortest bond (to Ni)", "isotope": "25Mg", "quadrupole_coupling_size_MHz": 3.87, "highest_NQR_line_MHz": 1.1}, "Mg3": {"Vzz_1e21_V_per_m2": 1.0, "asymmetry": 0.29, "Vzz_axis": "at 47° to its shortest bond (to Ni)", "isotope": "25Mg", "quadrupole_coupling_size_MHz": 4.8, "highest_NQR_line_MHz": 1.42}, "Mg4": {"Vzz_1e21_V_per_m2": 0.95, "asymmetry": 0.99, "isotope": "25Mg", "quadrupole_coupling_size_MHz": 4.57, "highest_NQR_line_MHz": 1.21}, "Ni": {"Vzz_1e21_V_per_m2": 0.57, "asymmetry": 0.39, "isotope": "61Ni", "quadrupole_coupling_size_MHz": 2.22, "highest_NQR_line_MHz": 1.14}, "Rh": {"Vzz_1e21_V_per_m2": 1.5, "asymmetry": 0.73}}}, "structure": {"cell": {"a": 13.868, "b": 4.421, "c": 6.781, "beta": 115.25}, "sites": [["Mg", "4i", 0.1161, 0, 0.4507], ["Mg", "4i", 0.1749, 0, 0.9264], ["Mg", "4i", 0.3474, 0, 0.7848], ["Mg", "4i", 0.4595, 0, 0.2628], ["Ni", "4i", 0.2868, 0, 0.3484], ["Rh", "2a", 0, 0, 0]], "relaxed_in": "r²SCAN", "starting_structure": "a calculated one from the Alexandria database"}, "ground_state": {"method": "r²SCAN", "program": "our DFT code", "energy_above_hull_meV_per_atom": 73, "magnetic_order": "none"}, "notes_on_the_results": {"notes": ["At Ni and Rh, a coarser mesh of k-points may change the gradient by up to a quarter, or by 0.04 × 10²¹ V/m² where it is small.", "Where the asymmetry is near 1, Vzz's sign and axis say little."]}, "run_times": {"this_property": ["Our DFT code, r²SCAN single point with electric field gradients, 2 runs (11 atoms): 12 s (480 k-points) and 26 s (1,080 k-points) on 16 vCPUs."]}}